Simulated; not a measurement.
{"formula": "ScAuIn2", "space_group": "I4/mmm", "property": "orbital make-up of the electronic states", "method": {"name": "r²SCAN, with Löwdin's projections of the states", "program": "our DFT code", "known_error": "In our tests on 61 crystals, our DFT code and VASP agreed within 0.05 eV on a centre and 1 point on a share nine times in ten, but another choice of orbitals often changes a share by 10 to 60% of itself, and typically moves a centre by 0.1 eV, or by 0.3 for an early metal's d and 0.7 for a metal's p."}, "notes": ["Our DFT code projects the states on free atoms' orbitals, made orthogonal by Löwdin's method, and our own script averages over energy, so counts and shares are approximate.", "A shell's centre is the mean energy of the middle 80% of its filled states, over all its element's atoms, and its marks are the means around their 10% and 90% points. Its count includes its share of the bonds, so a formally empty shell has one too.", "Energies are from the Fermi level, and states are counted down to −12 eV, or −17 for Sc 3d, In 5s and In 5p. A shell may have gaps between its marks, so its centre is a mean and needn't be a level. Weight in a distant band can pull a mark far out, and the centre too.", "Densities of states are of both spins, and are converged to about 5%, except beside narrow peaks and in dips. Those at the Fermi level are averaged over about 0.1 eV, so beside a steep edge they take in its tail.", "The rest of the states lies in shells that aren't named, such as most elements' outer s, or in no orbital, as between the atoms. Most metals' empty p shells aren't projected on, so their neighbours' counts and shares take in part of that weight.", "The d shell of Sc is wide enough to take in part of the neighbours' states, so its weight in the filled states and at the Fermi level can be too high.", "These states are calculated without spin–orbit coupling, which would split Au 5d and In 5p."], "values": {"filled_shells": {"Sc 3d": {"electrons_per_atom": 1.9, "centre_eV": -2.05, "lower_mark_eV": -5.9, "upper_mark_eV": -0.3}, "Au 5d": {"electrons_per_atom": 9.6, "centre_eV": -5.13, "lower_mark_eV": -6.2, "upper_mark_eV": -3.8}, "In 5s": {"electrons_per_atom": 1.2, "centre_eV": -5.79, "lower_mark_eV": -8.9, "upper_mark_eV": -1.7}, "In 5p": {"electrons_per_atom": 2.2, "centre_eV": -3.43, "lower_mark_eV": -7.5, "upper_mark_eV": -0.7}}, "states_at_the_fermi_level_per_eV_per_atom": 0.33, "mean_states_per_eV_per_atom_in_ranges_from_the_fermi_level": {"−1.5 to 0 eV": 0.45, "−0.3 to 0 eV": 0.33, "0 to 0.3 eV": 0.35, "0 to 1.5 eV": 0.53}, "shares_at_the_fermi_level_percent": {"Sc 3d": 41, "In 5p": 34, "In 5s": 11, "Au 5d": 5, "the rest": 9}, "states_at_the_fermi_level_per_eV_per_atom_of_its_element": {"Sc 3d": 0.54, "Au 5d": 0.065, "In 5s": 0.074, "In 5p": 0.22}}, "structure": {"cell": {"a": 4.563, "c": 16.142}, "sites": [["Sc", "4e", 0, 0, 0.1331], ["Au", "4d", 0, 0.5, 0.25], ["In", "4c", 0, 0.5, 0], ["In", "4e", 0, 0, 0.3576]], "relaxed_in": "r²SCAN", "starting_structure": "a calculated one from the Alexandria database"}, "ground_state": {"method": "r²SCAN", "program": "our DFT code", "energy_above_hull_meV_per_atom": 41, "magnetic_order": "none"}, "notes_on_the_results": {"notes": ["Within 1.5 eV of the Fermi level the density of states, per eV and atom and averaged over about 0.1 eV, is highest (1.07) at the upper end of that range. Within 1.5 eV of the Fermi level it is lowest (0.31) at −0.10 eV."]}, "run_times": {"this_property": ["Our DFT code, r²SCAN single point with density of states (8 atoms, 8×8×8 k-mesh, 15×15×15 k-mesh for the density of states): 19 s on 16 vCPUs (AMD EPYC)."]}}